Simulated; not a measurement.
{"formula": "Pd2Pt6B", "space_group": "Fm-3m", "property": "Bader charges", "method": {"name": "r²SCAN, with Bader's analysis of the density", "program": "our DFT code", "known_error": "In our tests on over 100 crystals, our DFT code's and VASP's mean charges of an element differed by 0.01 e in the median, and by about 0.3 e at most, in perchlorates, where our DFT code's match a calculation with all the electrons."}, "notes": ["A Bader charge is not an oxidation state: in a salt it's usually smaller, and in an alloy it also counts how the atoms share the space.", "Our own script averages the atoms' charges, and gives any maximum of the density on a bond between two like atoms of a non-metal or metalloid to those atoms.", "Electrons between the atoms, as in an electride, count as an atom's unless the density has a maximum there.", "The values leave out spin–orbit coupling."], "structure": {"cell": {"a": 8.066}, "sites": [["Pd", "8c", 0.25, 0.25, 0.25], ["Pt", "24e", 0.2577, 0, 0], ["B", "4a", 0, 0, 0]], "relaxed_in": "r²SCAN", "starting_structure": "a calculated one from the Alexandria database"}, "values": {"mean_charges_e": {"Pd": 0.17, "Pt": -0.16, "B": 0.59}, "mean_basin_volumes_Å3": {"Pd": 14.5, "Pt": 16.2, "B": 4.6}}, "ground_state": {"method": "r²SCAN", "program": "our DFT code", "energy_above_hull_meV_per_atom": 29, "magnetic_order": "none"}, "run_times": {"this_property": ["Our DFT code, r²SCAN single point with Bader charges (9 atoms, 9×9×9 k-mesh): 21 s on 4 vCPUs (AMD EPYC)."]}}